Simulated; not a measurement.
{"formula": "ZrTi2Zn", "space_group": "P4/mmm", "property": "magnetic ground state among collinear orders", "method": {"name": "r²SCAN", "program": "our DFT code", "known_error": "On metals with no moment on V to Ni or in an f shell in our tests, it told rightly whether a magnet has a net moment or is an antiferromagnet in 4 of 7, gave moments to 7 of 18 that have no magnetic order, and made weak magnets' moments several times too large. Its competing phases and elements may have used any of our builds. Put on one zero, their energies agreed within 0.13 meV per atom in nine of ten, but about one magnetic run in fifty ended in another state."}, "notes": ["The moments are spins alone, and a site's is that within a sphere whose radius is about 0.4 of its atom's shortest bond.", "r²SCAN can give a metal moments that are too large, or that the real one lacks, and can choose the wrong order."], "caution": "Some of these results are doubtful; see the notes after them.", "values": {"magnetic_order": "antiferromagnetic", "kind_of_order_is_decided_in_this_method": true, "net_moment_μB_per_formula_unit": 0.0, "site_moments_μB": {"Ti": [0.79, -0.79]}, "list_of_orders": [{"order": "the ground state's order (spins opposed in none of the Ti–Ti pairs at 2.91 Å, none at 4.12 Å and all at 4.14 Å)", "energy_meV_per_magnetic_atom": -27}, {"order": "spins opposed in all of the Ti–Ti pairs at 2.91 Å, none at 4.12 Å and all at 4.14 Å", "energy_meV_per_magnetic_atom": -19.5}, {"order": "spins opposed in half of the Ti–Ti pairs at 2.91 Å, all at 4.12 Å and none at 4.14 Å (0.5 μB on Ti)", "energy_meV_per_magnetic_atom": -5.0}, {"order": "parallel spins (0.1 μB on Ti)", "energy_meV_per_magnetic_atom": -1.6}, {"order": "no moments", "energy_meV_per_magnetic_atom": 0}]}, "structure": {"cell": {"a": 4.123, "c": 4.176}, "sites": [["Zr", "1a", 0, 0, 0], ["Ti", "2e", 0, 0.5, 0.5], ["Zn", "1c", 0.5, 0.5, 0]], "relaxed_in": "r²SCAN", "starting_structure": "a calculated one from the Alexandria database"}, "ground_state": {"method": "r²SCAN", "program": "our DFT code", "energy_above_hull_meV_per_atom": 59}, "repeats": [{"of": "relaxation and ground state", "report": ["VASP relaxed ZrTi₂Zn again in r²SCAN, from our DFT code's structure but with its own starting spins, with VASP's own PAW files and energies of the elements. Our DFT code's values are in brackets.", "It has space group P4/mmm, with a = 4.115 Å (4.123 Å), c = 4.227 Å (4.176 Å).", "Formation energy: −0.105 eV per atom (−0.102).", "Volume: 17.89 Å³ per atom (17.75).", "Gap: 0.00 eV (0.00).", "Net moment: 0.00 μB per formula unit (0.00).", "Largest site moment: 0.98 μB (0.79).", "Magnetism: antiferromagnetic, with no net moment. Spins are parallel out to 4.11 Å, and opposed in all of the Ti–Ti pairs at 4.23 Å and in all at 5.13 Å. The spins form alternating (001) layers, 4.2 Å apart. The moments within atomic spheres, whose radii are about 0.4 of each atom's shortest bond and so grow with it, are Ti ±0.98 μB.", "This is the lowest state found from 14 collinear starts. On one structure close to the final one, rougher runs with fewer k-points give the states these energies in meV per Ti, by the share of Ti–Ti pairs that are opposed: this order (none at 2.91 Å and all at 4.23 Å), −37; all at 2.91 Å and all at 4.23 Å, −27; half at 2.91 Å and none at 4.23 Å (0.8 μB on Ti), −11.0; half at 2.91 Å and all at 4.23 Å (0.5 μB on Ti), −0.5; parallel (no moment on Ti), 0. With each relaxed and with the full k-points, this state lies 30 meV per Ti below parallel spins."], "run_times": {"this_calculation": ["VASP, r²SCAN single point, 22 runs (light settings): from 63 s (4 atoms, 5×5×5 k-mesh, spin-polarised) to 76 min (8 atoms, 200 k-points, spin-polarised) on 4 vCPUs, summing to 2.6 h.", "VASP, r²SCAN single point (8 atoms, 300 k-points, spin-polarised): 39 min on 16 vCPUs (AMD EPYC).", "The learned potential PET-OMat, finite-difference Hessian to precondition DFT's relaxation, 7 runs: from 8 s to 12 s (both of those: 4 atoms) on 4 vCPUs (AMD EPYC), summing to 68 s.", "VASP, r²SCAN relaxation, 7 runs (spin-polarised): from 92 s (4 atoms, 250 k-points, 2 steps) to 33 min (4 atoms, 250 k-points, 3 steps) on 16 vCPUs, summing to 1.7 h.", "VASP, r²SCAN single point with band energies (8 atoms, 300 k-points, bands at 108 k-points, spin-polarised): 35 min on 16 vCPUs (AMD EPYC).", "Together these used 58 vCPU-hours."]}}], "notes_on_the_results": {"notes": ["By their coarse meshes of k-points, the list's energies can be several meV off.", "Spins are parallel out to 4.12 Å, and opposed in all of the Ti–Ti pairs at 4.18 Å and in all at 5.09 Å. The spins form alternating (001) layers, 4.2 Å apart.", "This is the lowest state found from nine collinear starts. The list's distances and energies, per Ti, are from rougher runs with fewer k-points, on the structure relaxed from parallel spins. With the two compared states relaxed and with the full k-points, this state lies 29 meV per Ti below the state without moments."]}}